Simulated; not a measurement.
{"formula": "Rb3Sc3USe8", "space_group": "R-3m", "property": "magnetic ordering temperature, exchange couplings and magnons", "method": {"name": "r²SCAN linear response, with a classical Monte Carlo", "program": "The DFT code and UppASD 6.0.2", "known_error": "Our tests had too few crystals with such spins to give its error."}, "notes": ["These values belong to the calculated collinear order, which may well not be the real one, and another order would have others.", "The spins are turned slightly, with all the electrons free to relax, and the energy is mapped on E = −Σ J e·e over pairs of unit vectors, so a positive J favours parallel spins.", "The response is on a k-mesh of 98 points, with 312 empty bands and a smearing of 0.1 eV.", "The Curie–Weiss temperature is much rougher than an ordering temperature, and can have the wrong sign where couplings compete.", "With the same couplings, quantum spins S would have mean-field and Curie–Weiss temperatures (S + 1)/S times as large as these classical ones.", "The remaining notes are on the crystal's structure and ground state.", "A partly filled 5f shell has several states in r²SCAN, and a calculation can end in one that is up to 0.1 eV per atom above the lowest, with another gap and another ranking of the magnetic orders.", "The ground state's moments on uranium are the spins alone, without the orbital moments that spin–orbit coupling brings. The real moments on uranium, and their order, may be quite different, or they may vanish.", "r²SCAN puts the filled 5f levels of uranium too high and the empty ones too low, so the real gap may be much wider than r²SCAN's.", "r²SCAN+rVV10 can choose the wrong magnetic order, or give one to a crystal that really has none."], "caution": "Some of these results are doubtful; see the notes after them.", "structure": {"cell": {"a": 7.994, "c": 23.872}, "sites": [["Rb", "9d", 0.5, 0, 0.5], ["Sc", "9e", 0.5, 0, 0], ["U", "3a", 0, 0, 0], ["Se", "6c", 0, 0, 0.2713], ["Se", "18h", 0.1604, 0.8396, 0.603]], "relaxed_in": "r²SCAN+rVV10", "starting_structure": "a calculated one from the Alexandria database"}, "values": {"curie_temperature_K": null}, "ground_state": {"method": "r²SCAN+rVV10", "program": "dft", "energy_above_hull_meV_per_atom": 4, "magnetic_order": "ferromagnetic", "kind_of_order_is_decided_in_this_method": false}, "notes_on_the_results": {"notes": ["Because of the f moments of U, none of the figures below is given as a value.", "In this calculation it is an insulator, with a gap of 0.39 eV. That is judged on a k-mesh, between whose points so narrow a gap may close. Its spins are U 2.00 μB, with what they induce around them. Spin–orbit coupling is left out, and the functional describes the f moments of U badly, so what follows may be far from the truth.", "The chief couplings in meV, each with the first atom's number of such neighbours: U–U +0.40 (4 at 7.99 Å), +0.06 (2 at 7.99 Å).", "All of one atom's couplings add up to: U +1.63 meV. The model fades them out between 7 and 14 Å, and each sum is of the faded ones, though the chief couplings are given whole. Pairs that the crystal's symmetry relates have different couplings in this order, which no Heisenberg model on a rigid lattice would give. One cause may be that the order strains the cell, so that the pairs' lengths differ from those listed by up to 0.02 Å. The couplings are therefore averaged, and then add up to: U +1.63 meV.", "Cooled in UppASD, the model ends in another collinear order, 0.02 meV per spin below this order. That gain is 2.5% of the cooled state's energy. In that state the U–U pairs at 9.20 Å that are parallel in this order have a mean cosine of −1.00, and the U–U pairs at 12.19 Å that are parallel in this order have a mean cosine of −1.00. That is for the averaged couplings. With those that were calculated, a small turn lowers this order's energy.", "In a classical Monte Carlo (UppASD) the cooled state orders at 3.7 K, against 6.5 K in mean field. That state isn't the collinear order that was calculated. In one direction its order has next to no stiffness, since its layers or chains are hardly coupled or since couplings cancel, and a lone layer or chain of such spins never quite orders. So the Monte Carlo's figure is only an estimate: the temperature at which the order spreads across the finite sample that was simulated, or across one of its layers. Whether and where the real crystal orders would depend on its anisotropy and on quantum fluctuations, which are left out. The Curie–Weiss temperature is +6.3 K for these classical spins.", "In our tests this response put near neighbours' couplings up to about 4 meV too far in favour of the order that it started from. With couplings as weak as these, that can decide whether the order is stable, and raise its temperature and its magnons' energies and speeds.", "The remaining notes are on the crystal's structure and ground state.", "The magnetic order is undecided, since an order that lay near or below parallel spins in rougher runs has no final run on this structure.", "The gap depends on the magnetic order: on the k-points of the final runs in r²SCAN+rVV10, an order with opposed spins at +2.1 meV per U has a gap about 0.3 eV wider than the given order's.", "A distortion to a lower symmetry strains the crystal by up to 0.2% and shifts atoms by up to 0.01 Å, which is averaged out in the structure that is given."]}, "run_times": {"this_property": ["r²SCAN single point (30 atoms, 24 k-points, spin-polarised, light settings): 36 s on 16 vCPUs (Intel Xeon).", "r²SCAN single point with exchange couplings (30 atoms, 98 k-points, spin-polarised): 44 min on 32 vCPUs (Intel Xeon).", "UppASD, classical Heisenberg Monte Carlo temperature scan with the model's ground state (2 spins and 24 couplings per cell, supercells of some thousands of spins): 33 s on 16 vCPUs (AMD EPYC).", "Together these used 24 vCPU-hours."]}}